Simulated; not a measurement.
{"formula": "Li4PdIrO6", "space_group": "C2", "property": "relaxed structure and formation energy", "method": {"name": "r²SCAN", "program": "Our DFT code, and our DFT code for spin–orbit coupling, in r²SCAN's locally collinear form", "known_error": "On oxides and halides in our tests, it missed measured formation enthalpies by 0.07 eV per atom and volumes by 1% on average. Its competing phases and elements may have used any of our builds. Put on one zero, their energies agreed within 0.13 meV per atom in nine of ten, but about one magnetic run in fifty ended in another state."}, "notes": ["A learned potential took the relaxation's first steps, and DFT finished it. No distortion of lower symmetry was looked for, except any that an order of spins or orbitals brings, so the crystal may be unstable against one.", "The values with spin–orbit coupling rest on a further run, with no atom moved and the spins started along c. All the others leave it out. In our tests on six compounds, our DFT code and VASP differed by 0.01 eV per atom on average in the coupling's effect on the formation energy.", "The hull is built from a list of measured and predicted phases of these elements, in the same method. Most of those were relaxed by a learned potential and then loosely by DFT, which in a few left the potential's cell as it was.", "In our tests the cohesive energies of 22 transition metals missed by 0.4 eV per atom on average, and a compound carries its elements' errors in proportion.", "A label such as Li1 counts that element's sites, in the structure's order.", "The formation energy is relative to bcc Li, fcc Pd (ferromagnetic in r²SCAN, unlike the real metal; the moments lower that metal by about 10 meV per Pd atom), fcc Ir and O₂ molecules.", "Our list of phases has no other structure of this formula, so none was compared.", "The magnetic orders were compared without spin–orbit coupling, which is strong on Ir, and can change which is lowest.", "r²SCAN can choose the wrong magnetic order, or give one to a crystal that really has none."], "caution": "Some of these results are doubtful; see the notes after them.", "structure": {"cell": {"a": 5.136, "b": 8.979, "c": 5.055, "beta": 109.64}, "sites": [["Li", "2a", 0, 0, 0], ["Li", "2a", 0, 0.3268, 0], ["Li", "2a", 0, 0.6493, 0], ["Li", "2b", 0, 0.156, 0.5], ["Pd", "2b", 0, 0.4915, 0.5], ["Ir", "2b", 0, 0.8239, 0.5], ["O", "4c", 0.2293, 0.6587, 0.7347], ["O", "4c", 0.2456, 0.8318, 0.269], ["O", "4c", 0.2492, 0.9856, 0.7352]], "relaxed_in": "r²SCAN", "before_relaxation": {"source": "a calculated one from the Open Quantum Materials Database", "space_group": "C2", "cell": {"a": 5.155, "b": 8.899, "c": 5.057, "beta": 110}, "sites": [["Li", "2a", 0, 0, 0], ["Li", "2a", 0, 0.3217, 0], ["Li", "2a", 0, 0.6577, 0], ["Li", "2b", 0, 0.1602, 0.5], ["Pd", "2b", 0, 0.4931, 0.5], ["Ir", "2b", 0, 0.8267, 0.5], ["O", "4c", 0.2369, 0.662, 0.7404], ["O", "4c", 0.2451, 0.8312, 0.2624], ["O", "4c", 0.2492, 0.9861, 0.7373]]}}, "values": {"formation_energy_eV_per_atom": -1.485, "energy_above_hull_meV_per_atom": 34, "cohesive_energy_eV_per_atom": 4.37, "band_gap_eV": 0.29, "gap_is_direct": false, "least_direct_gap_eV": 0.3, "density_g_per_cm3": 6.39, "volume_Å3_per_atom": 9.15, "magnetic_order": "ferromagnetic", "kind_of_order_is_decided_in_this_method": false, "net_moment_μB_per_formula_unit": 1.0, "formation_energy_with_spin_orbit_eV_per_atom": -1.501, "band_gap_with_spin_orbit_eV": 0.36, "dimensions_of_bonding": 3, "is_polar": true, "nearest_neighbours_Å": {"Ir–O": 1.99, "Pd–O": 2.02, "Li–O": 2.06}, "neighbours": {"Li1, Li2 and Li3": "6 O at 2.06 to 2.23 Å [LiO₆ octahedron, angles 84 to 96°]", "Li4": "6 O (2 at 2.09, 2 at 2.11 and 2 at 2.13 Å) [LiO₆ octahedron, angles 84 to 95°]", "Pd": "6 O (2 at 2.02 and 4 at 2.03 Å) [PdO₆ octahedron, angles 84 to 93°]", "Ir": "6 O (2 at 1.99, 2 at 2.01 and 2 at 2.03 Å) [IrO₆ octahedron, angles 85 to 93°]", "O1, O2 and O3": "1 Ir at 1.99 to 2.03 Å, 1 Pd at 2.02 to 2.03 Å and 4 Li at 2.06 to 2.23 Å"}, "shortest_distances_of_other_pairs_Å": {"Li–Li": 2.89, "Li–Pd": 2.9, "Li–Ir": 2.94, "Pd–Ir": 2.98}, "lowest_mixture_of_other_formulas": [{"formula": "Li3IrO4", "space_group": "C2/m", "share_of_atoms": 0.667, "formation_energy_eV_per_atom": -1.658, "structure_is_from": "OQMD"}, {"formula": "Li2PdO3", "space_group": "C2/m", "share_of_atoms": 0.2, "formation_energy_eV_per_atom": -1.443, "structure_is_from": "the Materials Project"}, {"formula": "LiPd3O4", "space_group": "P-43n", "share_of_atoms": 0.133, "formation_energy_eV_per_atom": -0.94, "structure_is_by_analogy": true}], "energy_above_that_mixture_meV_per_atom": 34}, "notes_on_the_results": {"notes": ["Through their 6 O, Li1 to Li3 each share edges with 8 Li, 2 Pd and 2 Ir, and corners with 2 Li (Li–O–Li 173 to 175°), 2 Pd and 2 Ir. Through its 6 O, Li4 shares edges with 6 Li, 3 Pd and 3 Ir, and corners with 6 Li (Li–O–Li 173 to 175°). Through its 6 O, Pd shares edges with 9 Li and 3 Ir, and corners with 6 Li. Through its 6 O, Ir shares edges with 9 Li and 3 Pd, and corners with 6 Li.", "The magnetic order is undecided, since the lowest states are too close to rank with confidence.", "The gap depends on the order: in r²SCAN and on the same k-points, another state, with opposed spins and no net moment, has a gap that is 0.09 eV wider.", "A distortion to a lower symmetry strains the crystal by up to 1.0% and shifts atoms by up to 0.07 Å, which is averaged out in the structure that is given. Before that averaging, Ir has 6 O at 1.96 to 2.06 Å.", "The band gap is indirect, from the zone-boundary point k = (0.5, 0.5, 0) to a point near k = (0.48, 0.44, −0.34). Both edges of the gap belong to the minority spin. The least direct gap within one spin lies at the zone-boundary point k = (0.5, 0.5, 0). Here k is in the reciprocal axes of the conventional cell.", "Spin–orbit coupling changes the gap by at most a third, and on average narrows the direct gaps by under a third of the least one, so the bands are taken not to be inverted by it.", "Without a U, the gap in r²SCAN of a compound with moments on an open d shell can be several times too narrow.", "Spin–orbit coupling takes its largest spin moment from 0.47 to 0.19 μB.", "The two runs' gaps are 0.36 eV with the coupling and 0.31 eV without it. The gap with the coupling is given as it stands, so its difference from the ground state's own gap includes the change of PAW data. The spins' common axis was held where it started, and another may be lower in energy.", "With spin–orbit coupling, Ir's spin density can point many ways within each atom, and r²SCAN has no unique form for that. The run with it takes the locally collinear form, which follows the spin's direction at each point. The gap and Ir's spin can depend strongly on that choice, and on the code. The projected form, which is our DFT code's default and takes only the spin along one axis, tends to give narrower gaps, and the multicollinear form wider ones. None is known to be the most accurate. We haven't tested this form's energies or densities of states against another code."]}, "run_times": {"relaxation_and_ground_state": ["The learned potential PET-MAD, first guess at the structure, which DFT may not use (12 atoms): 8 s on 4 vCPUs (AMD EPYC).", "Our DFT code, r²SCAN single point, 4 runs (12 atoms): from 11 s (192 k-points, light settings) to 36 s (192 k-points, spin-polarised, light settings) on 4 vCPUs (Intel Xeon), summing to 1.7 min.", "Our DFT code, r²SCAN single point, 14 runs (spin-polarised): from 9 s (12 atoms, 288 k-points, light settings) to 2.6 min (48 atoms, 72 k-points, light settings) on 16 vCPUs, summing to 9.7 min.", "Our DFT code, r²SCAN relaxation, 3 runs (spin-polarised): from 35 s (12 atoms, 192 k-points, 11 steps) to 5.1 min (48 atoms, 128 k-points, 4 steps) on 16 vCPUs (Intel Xeon), summing to 8.5 min.", "Our DFT code, r²SCAN single point with band energies, 2 runs (12 atoms, 392 k-points, spin-polarised): 29 s (bands at 46 k-points) and 54 s (bands at 576 k-points) on 16 vCPUs (Intel Xeon).", "Our DFT code, r²SCAN single point with band energies (12 atoms, 5×5×5 k-mesh, bands at 16 k-points, spin-polarised): 62 s on 4 vCPUs (Intel Xeon).", "Our DFT code, r²SCAN+SOC single point with band energies (12 atoms, 5×5×5 k-mesh, bands at 16 k-points, with a search for the band edges over many further k-points): 3.9 min on 4 vCPUs (Intel Xeon).", "Together these used 5.7 vCPU-hours."]}}